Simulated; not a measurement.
{"formula": "Ti3TlC", "space_group": "Pm-3m", "property": "plasma frequency and Fermi velocity", "method": {"name": "r²SCAN", "program": "The DFT code and BoltzTraP2 26.3.1", "known_error": "In our tests on 28 metals, its plasma frequencies missed the measured ones by 13% in the median and were mostly too high, most of all in the magnets Fe and FeSn, at 1.7 and 2.6 times the measured."}, "notes": ["BoltzTraP2 interpolated the bands from 135 irreducible k-points. The sums over the Fermi surface are at 300 K, without spin–orbit coupling, averaged over magnetic domains. The plasma frequency is Drude's, unscreened. All electrons are taken to have one mean free path λ, which isn't calculated. Correlations that make electrons heavier are left out.", "These are the figures of the magnetic order that is given, and can change much with that order."], "caution": "The crystal's structure or ground state is in some doubt; see the notes after the results.", "values": {"plasma_frequency_eV": 2.34, "rms_fermi_velocity_1e5_m_per_s": 2.38, "resistivity_times_mean_free_path_1e-16_ohm_m2": 23.1}, "structure": {"cell": {"a": 4.242}, "sites": [["Ti", "3c", 0, 0.5, 0.5], ["Tl", "1a", 0, 0, 0], ["C", "1b", 0.5, 0.5, 0.5]], "relaxed_in": "r²SCAN", "starting_structure": "a calculated one from the Materials Project"}, "ground_state": {"method": "r²SCAN", "program": "dft", "energy_above_hull_meV_per_atom": 15, "magnetic_order": "antiferromagnetic"}, "notes_on_the_results": {"notes": ["On their own k-mesh, these sums have 0.56 states per eV and atom at the Fermi level.", "The remaining notes are on the crystal's structure and ground state.", "DFT often gives a metal weak moments that the real one lacks, so this one's may not be real."]}, "run_times": {"this_property": ["r²SCAN single point with band energies, 3 runs (10 atoms, 864 k-points, spin-polarised): from 14 s (bands at 60 k-points) to 29 s (bands at 320 k-points) on 16 vCPUs (AMD EPYC), summing to 61 s.", "BoltzTraP2, band interpolation and Boltzmann transport, 2 runs (10 atoms, 14 bands): 7 s (60 irreducible k-points) and 7 s (135 irreducible k-points) on 4 vCPUs (AMD EPYC).", "Together these used 17 vCPU-minutes."]}}